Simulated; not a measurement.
{"formula": "AgInSe2", "space_group": "I-42d", "property": "core-level binding energy in X-ray photoemission", "of": {"line": "Ag 3d5/2"}, "method": {"name": "HSE06 without the valence electrons' spin–orbit coupling, with a core electron taken out of one atom in a supercell of 64 atoms, and the valence electrons relaxed (ΔSCF)", "program": "dft", "known_error": "In our tests without moments, this calculation in HSE06 put 15 measured lines of elements past Ti too low by 0.4 to 2.8 eV, so only differences between one element's crystals should be set against measurements."}, "notes": ["The hole leaves the supercell charged. The DFT code adds 0.20 eV for its periodic images, with the electrons' permittivity of 8.4 to 8.6 that it gives in r²SCAN.", "Counted from the valence band's top, an energy tells as much of that top as of the atom's charge, and a spectrum that is counted from the Fermi level would lie higher.", "The energies are the calculation's own, with no measured line to set their scale. In the supercell, the DFT code's search for a lower state of the electrons was off. Satellites, vibrations and surfaces are left out.", "The remaining notes are on the crystal's structure and ground state.", "r²SCAN+rVV10 puts Cu's and Ag's filled d levels too high, so such a compound's gap is typically 0.6 to 1.1 eV too narrow, and can close."], "values": {"binding_energy_from_the_valence_band_top_eV": 365.09, "counted_from": "the valence band's top"}, "structure": {"cell": {"a": 6.117, "c": 11.803}, "sites": [["Ag", "4a", 0, 0, 0], ["In", "4b", 0, 0, 0.5], ["Se", "8d", 0.2555, 0.25, 0.125]], "relaxed_in": "r²SCAN+rVV10", "starting_structure": "a measured one from the Crystallography Open Database"}, "ground_state": {"method": "r²SCAN+rVV10", "program": "dft", "energy_above_hull_meV_per_atom": 0, "magnetic_order": "none"}, "notes_on_the_results": {"notes": ["The same calculation in plain r²SCAN gives 367.68 eV. Part of that difference is the core's own, and alike in all of the element's crystals."]}, "run_times": {"this_property": ["HSE06 single point (8 atoms, 72 k-points): 26 s on 16 vCPUs (AMD EPYC).", "r²SCAN DFPT permittivity and Born charges with their ground state (8 atoms, 147 k-points, 147-point k-mesh for the density and further k-points of its own for the field's response): 39 s on 16 vCPUs (AMD EPYC).", "pydefect, image-charge correction: 3 s on 4 vCPUs (AMD EPYC).", "HSE06 ΔSCF core-level binding energy from a ground state and a spin-polarised core-hole run (64 atoms, 9 k-points): 47 min on 32 vCPUs (Intel Xeon).", "r²SCAN+rVV10 single point (8 atoms, 72 k-points): 9 s on 4 vCPUs (AMD EPYC).", "r²SCAN single point (8 atoms, 72 k-points): 9 s on 4 vCPUs (AMD EPYC).", "r²SCAN ΔSCF core-level binding energy from a ground state and a spin-polarised core-hole run (64 atoms, 9 k-points): 3.0 min on 16 vCPUs (AMD EPYC).", "Together these used 26 vCPU-hours."]}}